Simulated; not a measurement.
{"formula": "BaAg2GeSe2S2", "space_group": "C2", "property": "piezoelectric response", "method": {"name": "r²SCAN+rVV10, from the Berry phases and stresses of strained cells, the Born charges and the vibrations at Γ, at 0 K, with the response to a field in r²SCAN", "program": "dft", "known_error": "In our tests of r²SCAN on three crystals like wurtzite, d₃₃ was 2 to 20% from the measured one, and a soft crystal's coefficients, or those whose electrons' and atoms' parts largely cancel, can be much further off."}, "notes": ["The coefficients are the independent ones of one domain, in Voigt's notation, with x along a and y in the plane of a and b. e is for a held strain, and d for a free crystal. Both change sign in the inverted crystal.", "The remaining notes are on the crystal's structure and ground state.", "r²SCAN+rVV10 puts Cu's and Ag's filled d levels too high, so such a compound's gap is typically 0.6 to 1.1 eV too narrow, and can close."], "structure": {"cell": {"a": 10.651, "b": 7.109, "c": 6.9, "beta": 130.51}, "sites": [["Ag", "4c", 0.1905, 0, 0.1749], ["Ba", "2a", 0, 0.4958, 0], ["Ge", "2b", 0, 0.0167, 0.5], ["Se", "4c", 0.1592, 0.8143, 0.4641], ["S", "4c", 0.16, 0.1948, 0.8474]], "relaxed_in": "r²SCAN+rVV10", "starting_structure": "a calculated one from the Open Quantum Materials Database"}, "values": {"largest_longitudinal_e_C_per_m2": 0.12, "largest_longitudinal_d_pC_per_N": 3.3, "largest_shear_d_pC_per_N": 9.8, "size_of_hydrostatic_d_pC_per_N": 1.5, "largest_longitudinal_g_mV_m_per_N": 32.8, "largest_thickness_coupling_k2_percent": 0.2, "largest_shear_thickness_coupling_k2_percent": 0.7, "largest_clamped_film_e31f_C_per_m2": 0.24, "largest_harvesting_figure_GPa": 0.49, "e_C_per_m2": {"e14": -0.02, "e16": -0.04, "e21": -0.21, "e22": 0.03, "e23": 0.09, "e25": -0.05, "e34": 0.02, "e36": -0.04}, "d_pC_per_N": {"d14": -1.2, "d16": -2.2, "d21": -6.6, "d22": 2.5, "d23": 2.5, "d25": -3.4, "d34": 0.6, "d36": -2.1}, "elastic_constants_GPa": {"C11": 67.3, "C12": 36.1, "C13": 38.8, "C22": 56.3, "C23": 38.3, "C33": 80.3, "C44": 21.8, "C55": 21.5, "C66": 18.7, "C15": -11.6, "C25": -9.7, "C35": -12.7, "C46": -4.2}}, "ground_state": {"method": "r²SCAN+rVV10", "program": "dft", "energy_above_hull_meV_per_atom": 4, "magnetic_order": "none"}, "notes_on_the_results": {"notes": ["The longitudinal e is largest in size along (x, y, z) = (0.81, 0.55, 0.20), at −0.12 C/m². Of that, +0.27 comes from the electrons with the atoms held, and −0.39 from the atoms' shifts.", "A plate's most nearly longitudinal thickness vibration has a coupling k² of up to 0.2%, with the plate's normal along (x, y, z) = (0.80, 0.52, 0.30). Along it, the static permittivity with the cell held is 11.4, and the stiffness against stretching is 58 GPa. A shear thickness vibration's k² is up to 0.7%, with the normal along (x, y, z) = (0.56, 0.82, 0.10). Its motion is along (x, y, z) = (0.77, −0.60, 0.21), with an e of 0.11 C/m² in size and a stiffness at zero field of 13.1 GPa. The static permittivity along that normal is 12.8.", "In a film that its substrate holds in the plane, the transverse coefficient e₃₁,f, which is the charge on its faces for a stretch in the plane, is up to 0.24 C/m² in size, with the film's normal along b. With that normal, e₃₁,f is −0.24 C/m² for a stretch along (x, y, z) = (0.99, 0.00, 0.15), against +0.07 for one across that. Of the −0.24, +0.23 comes from the electrons with the atoms held, and −0.47 from the atoms' shifts. The harvesting figure e₃₁,f²/ε is up to 0.49 GPa, with the normal along b, where the film's relative permittivity is 13.9.", "In size, the largest longitudinal d is 3.3 pC/N, along (x, y, z) = (0.83, 0.51, 0.22). The largest voltage coefficient g of a plate with electrodes on its faces, which is d over the free crystal's permittivity, both along its normal, is 32.8 mV m/N, along (x, y, z) = (0.84, 0.49, 0.24). The largest shear coefficient of any cut is 9.8 pC/N in size, with the field along b, and the shear in the plane normal to the field. The hydrostatic coefficient, which is the polarisation that an equal pressure on all sides gives, is 1.5 pC/N in size. For a field along the polar axis, in whichever sense gives the larger result, the least of the three principal strain coefficients is −2.9 pC/N."]}, "run_times": {"this_property": ["r²SCAN+rVV10 finite-difference Γ-point phonons with their ground state (8 atoms, 192 k-points): 2.6 min on 16 vCPUs (AMD EPYC).", "r²SCAN DFPT permittivity and Born charges with their ground state (8 atoms, 192 k-points, further k-points of its own for the field's response): 59 s on 16 vCPUs (AMD EPYC).", "r²SCAN+rVV10 single point with Berry-phase polarisation, 9 runs (8 atoms, 7×7×7 k-mesh): 11 to 37 s each on 16 vCPUs, summing to 2.5 min.", "Together these used 98 vCPU-minutes."]}}